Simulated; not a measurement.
{"formula": "C4H7N9", "space_group": "P2_1/c", "property": "relaxed structure and formation energy", "method": {"name": "r²SCAN+rVV10", "program": "dft", "known_error": "On molecular and organic crystals with hydrogen in our tests, none with a Hubbard U, it put 14 formation energies 0.1 eV per atom below their measured enthalpies, and made volumes 5% too small, on average. Its competing phases and elements may have used any of our builds. Put on one zero, their energies agreed within 0.13 meV per atom in nine of ten, but about one magnetic run in fifty ended in another state."}, "notes": ["The hull is built from a list of measured and predicted phases of these elements, in the same method. Most of those were relaxed by a learned potential and then loosely by DFT, which in a few left the potential's cell as it was.", "The formation energy leaves out zero-point energy, which matters with so much hydrogen, and in our tests those of compounds rich in N–H bonds lay 0.06 to 0.19 eV per atom below their measured enthalpies.", "The cohesive energy is relative to free atoms, and not to free molecules.", "An organic compound can lie far above the hull and still keep, since its bonds change only over high barriers.", "The groups are judged by their atoms' distances, and leave out bonds to metals.", "A label such as C1 counts that element's sites, in the structure's order.", "The formation energy is relative to graphite, H₂ molecules and N₂ molecules.", "Our list of phases has no other structure of this formula, so none was compared.", "In a crystal of molecules, the gap in r²SCAN+rVV10 was typically 35 to 45% narrower than by G₀W₀ in our tests."], "structure": {"cell": {"a": 10.015, "b": 11.226, "c": 6.576, "beta": 91.1}, "sites": [["C", "4e", 0.008, 0.119, 0.2595], ["C", "4e", 0.2548, 0.1727, 0.8616], ["C", "4e", 0.3054, 0.5716, 0.9278], ["C", "4e", 0.4857, 0.1877, 0.9787], ["H", "4e", -0.0112, 0.0801, 0.4076], ["H", "4e", 0.0565, 0.0544, 0.1624], ["H", "4e", 0.0848, 0.6496, 0.311], ["H", "4e", 0.2185, 0.5857, 0.8291], ["H", "4e", 0.2744, 0.5402, 0.0767], ["H", "4e", 0.3734, 0.5069, 0.863], ["H", "4e", 0.3797, 0.0345, 0.9308], ["N", "4e", 0.0518, 0.1688, 0.7623], ["N", "4e", 0.0941, 0.2214, 0.2868], ["N", "4e", 0.1532, 0.099, 0.8084], ["N", "4e", 0.2213, 0.2126, 0.35], ["N", "4e", 0.3135, 0.7128, 0.4156], ["N", "4e", 0.3748, 0.1263, 0.9212], ["N", "4e", 0.373, 0.6851, 0.9495], ["N", "4e", 0.4019, 0.6296, 0.46], ["N", "4e", 0.5009, 0.1944, 0.4826]], "relaxed_in": "r²SCAN+rVV10", "before_relaxation": {"source": "a measured one from the Crystallography Open Database", "space_group": "P2_1/c", "cell": {"a": 10.279, "b": 11.338, "c": 6.772, "beta": 94.74}, "sites": [["C", "4e", 0.0123, 0.1185, 0.2478], ["C", "4e", 0.2548, 0.1739, 0.856], ["C", "4e", 0.3083, 0.5725, 0.9246], ["C", "4e", 0.4847, 0.1888, 0.9777], ["H", "4e", 0.002, 0.08, 0.366], ["H", "4e", 0.052, 0.061, 0.164], ["H", "4e", 0.07, 0.647, 0.314], ["H", "4e", 0.23, 0.588, 0.841], ["H", "4e", 0.285, 0.544, 0.046], ["H", "4e", 0.367, 0.518, 0.882], ["H", "4e", 0.3771, 0.047, 0.929], ["N", "4e", 0.0542, 0.171, 0.7507], ["N", "4e", 0.0966, 0.2206, 0.2781], ["N", "4e", 0.1551, 0.1008, 0.7989], ["N", "4e", 0.2231, 0.2128, 0.345], ["N", "4e", 0.3162, 0.7135, 0.413], ["N", "4e", 0.3741, 0.1271, 0.9185], ["N", "4e", 0.3749, 0.6856, 0.949], ["N", "4e", 0.405, 0.6304, 0.4575], ["N", "4e", 0.4991, 0.1947, 0.4803]]}}, "values": {"formation_energy_eV_per_atom": 0.081, "energy_above_hull_meV_per_atom": 287, "cohesive_energy_eV_per_atom": 4.44, "band_gap_eV": 3.66, "gap_is_direct": true, "least_direct_gap_eV": 3.66, "density_g_per_cm3": 1.63, "volume_Å3_per_atom": 9.24, "magnetic_order": "none", "covalent_groups_of_non_metals_per_formula_unit": {"C4H7N9": 1}, "dimensions_of_bonding": 0, "is_polar": false, "nearest_neighbours_Å": {"H–N": 1.03, "C–H": 1.09, "N–N": 1.31, "C–N": 1.33}, "neighbours": {"C1 and C3": "3 H at 1.09 Å and 1 N at 1.45 Å", "C2 and C4": "3 N at 1.33 to 1.36 Å", "H1, H2, H3, H4, H5 and H6": "1 C at 1.09 Å", "H7": "1 N at 1.03 Å, facing 1 N at 1.87 Å (N–H···N 175°)", "N1 and N5": "2 N at 1.31 to 1.32 Å (106 to 107° apart)", "N2 and N7": "2 N at 1.31 to 1.34 Å and 1 C at 1.45 Å", "N3, N4, N8 and N9": "1 N at 1.31 to 1.34 Å and 1 C at 1.33 to 1.36 Å (N–N–C 101 to 106°)", "N6": "1 H at 1.03 Å and 2 C at 1.36 Å (C–N–C 127°)"}, "lowest_mixture_of_other_formulas": [{"formula": "C3H6N6", "space_group": "P2_1/c", "share_of_atoms": 0.875, "formation_energy_eV_per_atom": -0.23}, {"formula": "N2", "space_group": "P4_2/mnm", "share_of_atoms": 0.1, "formation_energy_eV_per_atom": -0.047, "structure_is_from": "the Materials Project"}, {"formula": "C", "share_of_atoms": 0.025}], "energy_above_that_mixture_meV_per_atom": 287}, "measured": ["Measured at 200 K: a = 10.279 Å, b = 11.338 Å, c = 6.772 Å and β = 94.74° (Journal of Materials Chemistry, 2008; COD 7202387). The relaxed volume is 6.0% smaller. In the measured cell, the relaxed fractional coordinates put every atom but H within 0.10 Å of its measured place, and every H within 0.33 Å. A measured place of H is often rough, above all where it was found with X-rays, which hardly see H and put it too near the atom that it is bonded to.", "Measured: volume 9.83 Å³/atom (200 K, diffraction)."], "notes_on_the_results": {"notes": ["DFT reaches this structure both by itself and after a learned potential has taken the relaxation's first steps. No distortion of lower symmetry was looked for, except any that an order of spins or orbitals brings, so the crystal may be unstable against one.", "Its volume ends 6% smaller than in the measured structure from which it began. The calculation leaves out thermal and zero-point expansion.", "The strongest bonds, judged by their lengths, form separate C₄H₇N₉ groups, and the shortest contact between those is H–N at 1.87 Å. Between atoms other than H it is N–N at 2.90 Å.", "No moments survive from a start with parallel spins.", "The band gap is direct, at the zone-boundary point k = (0.5, 0.5, 0). Here k is in the reciprocal axes of the conventional cell."]}, "run_times": {"relaxation_and_ground_state": ["The learned potential PET-MAD, first guess at the structure, which DFT may not use (80 atoms): 43 s on 4 vCPUs (AMD EPYC).", "r²SCAN+rVV10 single point, 2 runs (80 atoms, 12 k-points, spin-polarised): 8 to 12 s each on 16 vCPUs (AMD EPYC).", "r²SCAN+rVV10 relaxation, 5 runs (80 atoms): from 8 s (12 k-points, 2 steps) to 21 s (12 k-points, 5 steps) on 16 vCPUs (AMD EPYC), summing to 77 s.", "r²SCAN+rVV10 single point with band energies, 2 runs (80 atoms, 12 k-points): 18 s (bands at 50 k-points) and 18 s (bands at 22 k-points) on 16 vCPUs (AMD EPYC).", "Together these used 38 vCPU-minutes."]}}